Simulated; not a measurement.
{"formula": "MgV2(PO4)2", "space_group": "C2/c", "property": "magnetic ground state among collinear orders", "method": {"name": "r²SCAN+U (U = 1 eV on V)", "program": "dft", "known_error": "On oxides and halides with a U in our tests, it told rightly whether a magnet has a net moment or is an antiferromagnet in 158 of 184, missed measured ordered moments by 0.3 μB on average, and gave an order to 10 of 11 that really have none. Its competing phases and elements may have used any of our builds. Put on one zero, their energies agreed within 0.13 meV per atom in nine of ten, but about one magnetic run in fifty ended in another state."}, "notes": ["The moments are spins alone, and a site's is that within a sphere whose radius is about 0.4 of its atom's shortest bond.", "A label such as V1 counts that element's sites, in the structure's order.", "In our tests on oxides, the gap in r²SCAN with a U missed measured ones by 0.5 eV on average, and was about as often too wide as too narrow."], "caution": "Some of these results are doubtful; see the notes after them.", "structure": {"cell": {"a": 16.034, "b": 4.732, "c": 17.266, "beta": 116.2}, "sites": [["Mg", "8f", 0.1661, 0.1527, 0.1663], ["V", "4c", 0.25, 0.25, 0], ["V", "4e", 0, 0.1703, 0.25], ["V", "8f", 0.0898, 0.2184, 0.4603], ["P", "8f", 0.0219, 0.2942, 0.6202], ["P", "8f", 0.225, 0.2074, 0.368], ["O", "8f", 0.0431, 0.3838, 0.1361], ["O", "8f", 0.0581, 0.1383, 0.7058], ["O", "8f", 0.0737, 0.1589, 0.573], ["O", "8f", 0.0846, 0.2733, 0.9391], ["O", "8f", 0.1246, 0.2137, 0.3564], ["O", "8f", 0.2205, 0.108, 0.5517], ["O", "8f", 0.2325, 0.3292, 0.2891], ["O", "8f", 0.2343, 0.4071, 0.1118]], "relaxed_in": "r²SCAN+U (U = 1 eV on V)", "starting_structure": "a calculated one from the Materials Project"}, "values": {"magnetic_order": "antiferromagnetic", "kind_of_order_is_decided_in_this_method": true, "net_moment_μB_per_formula_unit": 0.0, "site_moments_μB": {"V1": [2.21, -2.21], "V2": [2.2, -2.2], "V3": [2.21, -2.21]}, "list_of_orders": [{"order": "the ground state's order (spins opposed in all of the V1–V3 pairs at 3.25 Å, all of the V2–V3 pairs at 3.30 Å, all of the V1–V3 pairs at 3.44 Å, all of the V3–V3 pairs at 4.20 Å, none of the bridged V3–V3 pairs at 4.74 Å and none of the V3–V3 pairs at 6.59 Å)", "energy_meV_per_magnetic_atom": -36}, {"order": "spins opposed in all of the V1–V3 pairs at 3.25 Å, all of the V2–V3 pairs at 3.30 Å, all of the V1–V3 pairs at 3.44 Å, none of the V3–V3 pairs at 4.20 Å, none of the bridged V3–V3 pairs at 4.74 Å and none of the V3–V3 pairs at 6.59 Å", "energy_meV_per_magnetic_atom": -35}, {"order": "spins opposed in all of the V1–V3 pairs at 3.25 Å, half of the V2–V3 pairs at 3.30 Å, all of the V1–V3 pairs at 3.44 Å, none of the V3–V3 pairs at 4.20 Å, none of the bridged V3–V3 pairs at 4.74 Å and all of the V3–V3 pairs at 6.59 Å", "energy_meV_per_magnetic_atom": -29}, {"order": "spins opposed in all of the V1–V3 pairs at 3.25 Å, all of the V2–V3 pairs at 3.30 Å, none of the V1–V3 pairs at 3.44 Å, half of the V3–V3 pairs at 4.20 Å, all of the bridged V3–V3 pairs at 4.74 Å and none of the V3–V3 pairs at 6.59 Å", "energy_meV_per_magnetic_atom": -25}, {"order": "parallel spins", "energy_meV_per_magnetic_atom": 0}]}, "ground_state": {"method": "r²SCAN+U", "program": "dft", "energy_above_hull_meV_per_atom": 67}, "notes_on_the_results": {"notes": ["By their coarse meshes of k-points, the list's energies can be several meV off.", "Spins are opposed in all of the V1–V3 pairs at 3.23 Å and in all of the V2–V3 pairs at 3.27 Å. The spins form alternating (1 0 −1) layers, 1.7 to 3.6 Å apart. The pairs that O bridges at over 140° are V–O–V at 4.73 Å (164°), all parallel.", "This is the lowest state found from 43 collinear starts. The list's distances and energies, per V, are from rougher runs with fewer k-points, on the structure relaxed from parallel spins. With the two compared states relaxed and with the full k-points, this state lies 38 meV per V below parallel spins. The list leaves out further states, from −29 up.", "The electrons with a U may settle in several states, and this is the lowest that a search found in this cell."]}}